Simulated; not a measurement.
{"formula": "CuGaSe2", "space_group": "I-42d", "property": "the gap and the moments in a hybrid functional", "method": {"name": "a hybrid functional, starting from the crystal as relaxed in r²SCAN", "program": "dft", "settings": {"hybrid": "B3LYP"}, "run_in": "B3LYP", "as_run": ["The DFT code calculated the crystal as relaxed in r²SCAN, with no atom moved, in B3LYP, which has 20% exact exchange at every range, with parameters fitted to molecules."], "in_general": "Bands and any moments are made self-consistent in the hybrid from the ground state's magnetic order, with atoms held and without spin–orbit coupling. The less a crystal screens, the more exact exchange it needs. In our tests against 125 nonmagnetic solids' measured gaps, HSE06 was mostly nearer where PBE0 gave under 5 eV, which averaged 0.5 too wide. PBE0 was nearer above. Beyond 6.5 eV both fell short. The DFT code gives the levels and the moments, and our own scripts find the band edges among them."}, "notes": ["The DFT code calculated the crystal as relaxed in r²SCAN, with no atom moved, in B3LYP, which has 20% exact exchange at every range, with parameters fitted to molecules."], "structure": {"cell": {"a": 5.608, "c": 11.097}, "sites": [["Cu", "4a", 0, 0, 0], ["Ga", "4b", 0, 0, 0.5], ["Se", "8d", 0.2464, 0.25, 0.125]], "relaxed_in": "r²SCAN", "starting_structure": "a measured one from the Crystallography Open Database"}, "values": {"band_gap_by_B3LYP_in_eV": 1.55}, "notes_on_the_results": {"notes": ["Band gap (B3LYP): 1.55 eV, direct, at Γ. r²SCAN's own gap is 0.57 eV, and direct."]}, "run_times": {"this_calculation": ["B3LYP single point (8 atoms, 5×5×5 k-mesh): 33 s on 16 vCPUs (Intel Xeon).", "B3LYP single point with band energies (8 atoms, 5×5×5 k-mesh, bands at 1 k-point): 52 s on 16 vCPUs (AMD EPYC).", "Together these used 23 vCPU-minutes."]}}